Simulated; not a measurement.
{"formula": "AmCm3V4O16", "space_group": "C222", "property": "effective masses", "method": {"name": "r²SCAN without spin–orbit coupling or phonons, as the bare bands' conductivity masses, averaged over each edge's carriers at 300 K", "program": "The DFT code and BoltzTraP2 26.3.1"}, "notes": ["A carrier's mass is the harmonic mean over directions.", "The distance to the next band is the least at one k-point, among the states within 0.1 eV of the edge.", "A density-of-states mass is that of one band with both spins which would hold as many carriers.", "The moments are held in their order, which a real crystal may have lost at 300 K. Another order, even of nearly the same energy, can halve or double a heavy mass.", "Values are capped at 50 mₑ. A heavier mass is only rough, and the interpolation's noise can make it far too light.", "The calculated cell is nearly 2 copies of a smaller one. That folds the bands, so the next band can be the same one, brought from another wavevector.", "In reality an actinide's 5f bands are much changed by spin–orbit coupling and by correlation, which are left out, so the figures for any edge that is made of them are only a rough guide.", "The remaining notes are on the crystal's structure and ground state.", "Nearly all the compounds of Am and Cm from which the hull is built are copies of like elements' compounds, so a missing competing phase is likelier than usual.", "A partly filled 5f shell has several states in r²SCAN, and a calculation can end in one that is up to 0.1 eV per atom above the lowest, with another gap and another ranking of the magnetic orders. In our tests against measurement, r²SCAN bound trivalent americium too weakly, by about 0.8 eV for each Am atom, and tetravalent by 0.4. So it can make americium divalent where it really isn't.", "The ground state's moments on americium are the spins alone, without the orbital moments that spin–orbit coupling brings. In trivalent americium, the usual kind, the orbital moment cancels the spin, so americium may really have no moment.", "r²SCAN puts the filled 5f levels of americium too high and the empty ones too low, so the real gap may be much wider than r²SCAN's, as it was by 1.5 to 2 eV in our tests of three dioxides.", "With spin–orbit coupling a gap in r²SCAN is usually too narrow, so it needn't be nearer the real one than the gap without.", "r²SCAN can choose the wrong magnetic order, or give one to a crystal that really has none."], "caution": "Some of these results are doubtful; see the notes after them.", "values": {"electron_mass_mₑ": "over 50", "electron_masses_by_direction_mₑ": {"along a": 22, "along b": "over 50", "along c": "over 50"}, "electron_density_of_states_mass_mₑ": 14, "effective_density_of_conduction_states_at_300_K_per_cm3": 1.4e+21, "distance_to_the_next_conduction_band_of_its_spin_eV": 0.65, "distance_to_the_conduction_bottom_of_the_other_spin_eV": 0.71, "hole_mass_mₑ": 31, "hole_masses_by_direction_mₑ": {"along a": 14, "along b": 44, "along c": "over 50"}, "hole_density_of_states_mass_mₑ": 8.9, "effective_density_of_valence_states_at_300_K_per_cm3": 6.6e+20, "distance_to_the_next_valence_band_of_its_spin_eV": 0.07, "distance_to_the_valence_top_of_the_other_spin_eV": 1.31}, "structure": {"cell": {"a": 6.415, "b": 10.354, "c": 10.305}, "sites": [["Am", "2a", 0, 0, 0], ["Cm", "2c", 0.5, 0, 0.5], ["Cm", "4k", 0.25, 0.25, 0.2502], ["V", "2b", 0, 0.5, 0], ["V", "2d", 0, 0, 0.5], ["V", "4k", 0.25, 0.25, 0.7503], ["O", "8l", 0.0795, 0.1605, 0.8412], ["O", "8l", 0.0815, 0.3407, 0.6595], ["O", "8l", 0.1691, 0.4104, 0.0915], ["O", "8l", 0.1692, 0.0904, 0.4093]], "relaxed_in": "r²SCAN", "starting_structure": "a guess, made by putting other elements into another crystal's structure, with its cell estimated from like compounds, by learned potentials and a fit to DFT's volumes"}, "ground_state": {"method": "r²SCAN", "program": "dft", "energy_above_hull_meV_per_atom": 0, "magnetic_order": "ferrimagnetic"}, "notes_on_the_results": {"notes": ["Electrons: 22.0 mₑ along a, 470 along b and 1900 along c, with a harmonic mean of 62. Their density-of-states mass, that of one band with both spins which would hold as many carriers as all their valleys do, is 14.3 mₑ. At the edge's own wavevector, the next band of its spin lies 1.35 eV higher. Among the states within 0.1 eV of the edge, that vertical distance falls to about 0.65 eV. The other spin's edge lies about 0.71 eV higher.", "Holes: 13.5 mₑ along a, 44.0 along b and 7400 along c, with a harmonic mean of 30.9. Their density-of-states mass, that of one band with both spins which would hold as many carriers as all their valleys do, is 8.88 mₑ. At the edge's own wavevector, the next band of its spin lies 0.10 eV lower. Among the states within 0.1 eV of the edge, that vertical distance falls to about 0.07 eV. The other spin's edge lies about 1.31 eV lower.", "The gap of these bands, 0.67 eV, is well under HSE06's, 3.10, so their edges may be other states than the real ones, or have other shapes."], "on_the_method": {"known_error": "We have no test on magnets or on bands as narrow as its electrons' and holes', whose masses depend strongly on the functional, and whose real carriers often hop as small polarons."}}, "run_times": {"this_property": ["r²SCAN single point with band energies, 4 runs (24 atoms, 108 k-points, spin-polarised): from 56 s (bands at 49 k-points) to 6.5 min (bands at 320 k-points) on 16 vCPUs, summing to 15 min.", "BoltzTraP2, band interpolation and Boltzmann transport (24 atoms, 4 bands, 41 irreducible k-points): 2 s on 4 vCPUs (AMD EPYC).", "Together these used 3.9 vCPU-hours."]}}